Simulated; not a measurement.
{"formula": "La2AuTe", "space_group": "Cmcm", "property": "optical response and colour of a metal", "method": {"name": "r²SCAN+rVV10", "program": "dft", "known_error": "In our tests on 21 metals, its reflectance near 633 nm missed the measured one by 4 percentage points in the median, but by 19 to 28 in copper, TiN and AuAl₂, and in an earlier test by 38 in VN."}, "notes": ["The spectrum is that of independent particles, without local fields or spin–orbit coupling. The free electrons' damping isn't calculated, but taken as 0.1 eV. The transitions between bands are smeared by 0.1 eV, and their lifetimes, which would smooth peaks and dips, are left out.", "A reflectance is a flat surface's at normal incidence, and the colour is that of its mirror reflection in daylight. They and ε are means over polarisations. The film is free-standing and has that mean ε, and the sunlight is AM1.5G. The sphere is far smaller than the wavelength, and a value for a range is a mean over photon energy. The dip is the lowest clear local minimum from 390 to 750 nm, and its place is only rough.", "r²SCAN+rVV10 puts the filled d bands of Au too high, so any transitions from them begin too low, in a true metal by some tenths of an eV. r²SCAN+rVV10 misplaces the f levels of La, so the transitions from or to them are unreliable.", "The lowest plasmon is taken as the first energy at which ε₁ rises through zero with an ε₂ under 2, or under 5 if that zero is sharp. The strongest peak of energy loss can lie far higher. Over 8 eV ε₁ often grazes zero, so the plasmon can be many eV wide, and another zero could have counted. Its energy hasn't been tested against measurement."], "structure": {"cell": {"a": 4.242, "b": 24.281, "c": 4.766}, "sites": [["La", "4c", 0, 0.0587, 0.25], ["La", "4c", 0, 0.3254, 0.25], ["Au", "4c", 0, 0.4576, 0.25], ["Te", "4c", 0, 0.1913, 0.25]], "relaxed_in": "r²SCAN+rVV10", "starting_structure": "a calculated one from the Alexandria database"}, "values": {"unscreened_plasma_energy_of_free_electrons_eV": 2.73, "least_unscreened_plasma_energy_over_polarisations_eV": 2.04, "polarisation_of_plasmon_and_onset": "along a", "lowest_plasmon_eV": 12.15, "interband_onset_eV": null, "reflectance_percent": {"450 nm": 22, "550 nm": 29, "633 nm": 41, "650 nm": 43}, "permittivity_at_633_nm": {"ε1": -0.55, "ε2": 6.8}, "dip_in_reflectance": {"wavelength_nm": 450, "reflectance_percent": 22}, "interband_ε2": {"0.5 eV": 64, "0.75 eV": 39, "1 eV": 25, "1.25 eV": 15, "1.5 eV": 9.7, "2 eV": 6.6, "3 eV": 5.0, "5 eV": 8.7}, "plasmonic_quality_−ε1/ε2_at_633_nm": 0.08, "colour_CIELAB": {"L*": 62, "a*": 8, "b*": 13, "C*": 15}, "sunlight_absorbed_by_an_opaque_piece_percent": 52, "daylight_through_a_10_nm_film_percent": 57, "width_of_hyperbolic_range_eV": 0.0, "absorption_of_a_small_sphere_in_water_um2_per_um3": {"400 to 700 nm": 23, "700 to 1350 nm": 11}, "mean_interband_ε2_from_800_to_2500_nm": 28}, "ground_state": {"method": "r²SCAN+rVV10", "program": "dft", "energy_above_hull_meV_per_atom": 61, "magnetic_order": "none"}, "notes_on_the_results": {"notes": ["The free electrons' plasma energy is 2.73 eV (3.0 along a, 2.0 along b and 3.0 along c). The plasmon is given for light polarised along a, where the crystal conducts best. That polarisation's ε₁ first rises through zero at 0.39 eV, but with an ε₂ of 85 that is too damped to count as a plasmon. The lowest zero that is sharp, or has little loss, is the plasmon at 12.15 eV.", "Up to 8 eV, the mean ε₂ of the transitions between bands has a local peak of 9.1 at 4.4 eV. For light polarised along a, the ε₂ of the transitions between bands is already over 1 at 0.3 eV, the lowest energy that is looked at, so no onset is given. A clear window, in which it stays under 1 just above the plasmon, is looked for only where the plasmon lies under 5 eV.", "At 633 nm, by axis, ε is −2.7 + 5.9i along a, 2.4 + 9.6i along b and −1.3 + 4.9i along c. Depending on the polarisation, it reflects 46% along a, 38% along b and 38% along c, a contrast of 9 points by the unrounded values.", "Between 0.5 and 5 eV, a small sphere of it in water absorbs with its most prominent peak at 2.10 eV, where its cross-section for each volume is 29 μm² per μm³ and ε is −1.6 + 5.0i for the polarisation that absorbs most. By 5 eV that cross-section has risen further, to 46. The sphere's plasmon needs ε₁ near −3.5 and a small ε₂.", "From 1.50 eV to 2.25 eV, ε₁ is negative for one polarisation and positive for another, and that is the widest of several such stretches. But to count as hyperbolic it has to be larger in size than ε₂ in both, and no such range is 0.05 eV wide. Within that stretch it comes nearest at 1.76 eV, where ε is −4.8 + 6.7i along a, 2.8 + 9.6i along b and −4.0 + 6.2i along c."]}, "run_times": {"this_property": ["r²SCAN+rVV10 single point with independent-particle optics (8 atoms, 240 k-points, 174 bands, k·p interpolation between the k-points): 3.5 min on 4 vCPUs (AMD EPYC)."]}}